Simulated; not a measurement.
{"formula": "BaCaGeSe4", "space_group": "P2_1/m", "property": "Bader charges", "method": {"name": "r²SCAN+rVV10, with Bader's analysis of the density", "program": "our DFT code", "known_error": "In our tests on over 100 crystals, our DFT code's and VASP's mean charges of an element differed by 0.01 e in the median, and by about 0.3 e at most, in perchlorates, where our DFT code's match a calculation with all the electrons."}, "notes": ["A Bader charge is not an oxidation state: in a salt it's usually smaller, and in an alloy it also counts how the atoms share the space.", "Our own script averages the atoms' charges, and gives any maximum of the density on a bond between two like atoms of a non-metal or metalloid to those atoms.", "The remaining notes are on the crystal's structure and ground state.", "The gap in r²SCAN+rVV10 is typically 20 to 30% too narrow, by our tests."], "values": {"mean_charges_e": {"Ba": 1.49, "Ca": 1.53, "Ge": 1.04, "Se": -1.01}, "mean_basin_volumes_Å3": {"Ba": 27.6, "Ca": 14.6, "Ge": 14.4, "Se": 35.5}}, "structure": {"cell": {"a": 6.888, "b": 7.008, "c": 8.628, "beta": 107.53}, "sites": [["Ba", "2e", 0.2515, 0.25, 0.0622], ["Ca", "2e", 0.2369, 0.25, 0.5585], ["Ge", "2e", 0.7802, 0.25, 0.6819], ["Se", "2e", 0.575, 0.25, 0.4137], ["Se", "2e", 0.5924, 0.25, 0.869], ["Se", "4f", 0.0062, 0.5088, 0.7316]], "relaxed_in": "r²SCAN+rVV10", "starting_structure": "a calculated one from the Alexandria database"}, "ground_state": {"method": "r²SCAN+rVV10", "program": "our DFT code", "energy_above_hull_meV_per_atom": 31, "magnetic_order": "none"}, "run_times": {"this_property": ["Our DFT code, r²SCAN+rVV10 single point with Bader charges (14 atoms, 96 k-points): 15 s on 16 vCPUs (AMD EPYC)."]}}